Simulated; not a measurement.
{"formula": "MnSe2", "space_group": "Pa-3", "property": "orbital make-up of the electronic states", "method": {"name": "r²SCAN, with Löwdin's projections of the states", "program": "our DFT code", "known_error": "In our tests on 61 crystals, our DFT code and VASP agreed within 0.05 eV on a centre and 1 point on a share nine times in ten, but another choice of orbitals often changes a share by 10 to 60% of itself, and typically moves a centre by 0.1 eV, or by 0.3 for an early metal's d and 0.7 for a metal's p."}, "notes": ["Our DFT code projects the states on free atoms' orbitals, made orthogonal by Löwdin's method, and our own script averages over energy, so counts and shares are approximate.", "A shell's centre is the mean energy of the middle 80% of its filled states, over all its element's atoms, and its marks are the means around their 10% and 90% points. Its count includes its share of the bonds, so a formally empty shell has one too.", "Energies are from the valence-band top, and states are counted down to −12 eV, or −17 for Se 4p. A shell may have gaps between its marks, so its centre is a mean and needn't be a level. Weight in a distant band can pull a mark far out, and the centre too.", "The shares of the highest filled and the lowest empty state are means over any states that are degenerate with them. Those within 0.3 eV can differ, since a flatter band nearby can outweigh that state.", "The rest of the states lies in shells that aren't named, such as most elements' outer s, or in no orbital, as between the atoms. Most metals' empty p shells aren't projected on, so their neighbours' counts and shares take in part of that weight.", "These states are calculated without spin–orbit coupling, which would split Se 4p.", "The remaining notes are on the crystal's structure and ground state.", "A real form can lie above another if it is made at high pressure or temperature. DFT can also misrank two forms, as r²SCAN puts rutile above anatase, and hcp Co above bcc.", "r²SCAN can choose the wrong magnetic order, or give one to a crystal that really has none."], "caution": "The crystal's structure or ground state is in some doubt; see the notes after the results.", "values": {"filled_shells": {"Mn 3d": {"electrons_per_atom": 5.3, "centre_eV": -3.34, "lower_mark_eV": -4.6, "upper_mark_eV": -1.4}, "Se 4p": {"electrons_per_atom": 4.6, "centre_eV": -3.78, "lower_mark_eV": -6.1, "upper_mark_eV": -1.3}}, "shares_within_0.3_eV_of_the_valence_band_top_percent": {"Se 4p": 66, "Mn 3d": 30, "the rest": 4}, "shares_within_0.3_eV_of_the_conduction_band_bottom_percent": {"Se 4p": 57, "Mn 3d": 31, "the rest": 12}, "shares_of_the_highest_filled_state_percent": {"Se 4p": 67, "Mn 3d": 31, "the rest": 2}, "shares_of_the_lowest_empty_state_percent": {"Se 4p": 59, "Mn 3d": 25, "the rest": 16}}, "structure": {"cell": {"a": 6.407}, "sites": [["Mn", "4a", 0, 0, 0], ["Se", "8c", 0.3924, 0.3924, 0.3924]], "relaxed_in": "r²SCAN", "starting_structure": "a measured one from the Crystallography Open Database"}, "ground_state": {"method": "r²SCAN", "program": "our DFT code", "energy_above_hull_meV_per_atom": 47, "magnetic_order": "antiferromagnetic"}, "notes_on_the_results": {"notes": ["The remaining notes are on the crystal's structure and ground state.", "The crystal lies 47 meV per atom above another structure of this formula, one from our own calculations in space group P-3m1.", "In rougher runs, whose k-points may differ, another magnetic order has nearly the lowest one's energy, and a gap in r²SCAN that is about 0.4 eV narrower.", "In its magnetic order, a distortion shifts atoms by up to 0.01 Å, which is averaged out in the structure that is given.", "Without a U, the gap in r²SCAN of a compound with moments on an open d shell can be several times too narrow."]}, "run_times": {"this_property": ["Our DFT code, r²SCAN single point with density of states (24 atoms, 75 k-points, 405-point k-mesh for the density of states, spin-polarised): 2.0 min on 16 vCPUs (AMD EPYC)."]}}